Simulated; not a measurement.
{"formula": "SrZn6Ga4", "space_group": "P-6m2", "property": "electric field gradients and quadrupole couplings", "method": {"name": "r²SCAN", "program": "dft", "known_error": "In our tests on 74 crystals, 83 quadrupole couplings of various elements lay typically 10% from the measured ones, and within 25% four times in five, though small ones can be far off."}, "notes": ["The gradients are for atoms at rest. Vzz is the tensor's principal value of largest size. A coupling is the size of eQVzz/h, for the isotope's tabulated quadrupole moment Q (Stone, IAEA, INDC(NDS)-0833, 2021). A site's number counts its element's sites in the structure's order."], "caution": "Some of these results are doubtful; see the notes after them.", "values": {"sites": {"Sr": {"Vzz_1e21_V_per_m2": -2.18, "asymmetry": 0.0, "isotope": "87Sr", "quadrupole_coupling_size_MHz": 16.1, "highest_NQR_line_MHz": 2.68}, "Zn1": {"Vzz_1e21_V_per_m2": -0.52, "asymmetry": 0.58, "isotope": "67Zn", "quadrupole_coupling_size_MHz": 1.53, "highest_NQR_line_MHz": 0.435}, "Zn2": {"Vzz_1e21_V_per_m2": -1.6, "asymmetry": 0.81, "isotope": "67Zn", "quadrupole_coupling_size_MHz": 4.72, "highest_NQR_line_MHz": 1.29}, "Ga1": {"Vzz_1e21_V_per_m2": 0.25, "asymmetry": 0.0, "Vzz_axis": "along c", "isotope": "69Ga", "quadrupole_coupling_size_MHz": 1.04, "highest_NQR_line_MHz": 0.518}, "Ga2": {"Vzz_1e21_V_per_m2": 2.23, "asymmetry": 0.64, "Vzz_axis": "at right angles to c", "isotope": "69Ga", "quadrupole_coupling_size_MHz": 9.23, "highest_NQR_line_MHz": 4.92}}}, "structure": {"cell": {"a": 7.32, "c": 4.178}, "sites": [["Sr", "1a", 0, 0, 0], ["Zn", "3j", 0.536, 0.464, 0], ["Zn", "3k", 0.2053, 0.7947, 0.5], ["Ga", "1c", "1/3", "2/3", 0], ["Ga", "3k", 0.7973, 0.2027, 0.5]], "relaxed_in": "r²SCAN", "starting_structure": "a calculated one from the Alexandria database"}, "ground_state": {"method": "r²SCAN", "program": "dft", "energy_above_hull_meV_per_atom": 97, "magnetic_order": "none"}, "notes_on_the_results": {"notes": ["At Ga1, a coarser mesh of k-points changes the gradient by 18%.", "By Löwdin's projections, Ga1's p orbital along the axis of Vzz holds 1.22 electrons, and the two across it 1.17 each on average; Ga2's p orbital along the axis of Vzz holds 0.83 electrons, and the two across it 1.04 each on average. These counts move charge from anions to cations, so they compare only between sites with like neighbours, and to about 0.03 electron. In our tests such counts followed large changes of a gradient, but not always those of about 10%.", "At Sr, Zn1 and Zn2, a coarser mesh of k-points may change the gradient by up to a quarter, or by 0.04 × 10²¹ V/m² where it is small.", "Where the asymmetry is near 1, Vzz's sign and axis say little."]}, "run_times": {"this_property": ["r²SCAN single point with electric field gradients (11 atoms, 1,215 k-points): 14 s on 16 vCPUs (AMD EPYC).", "r²SCAN single point with electric field gradients (11 atoms, 588 k-points): 26 s on 4 vCPUs (AMD EPYC).", "r²SCAN single point (11 atoms, 588 k-points): 33 s on 4 vCPUs (AMD EPYC).", "Together these used 7.7 vCPU-minutes."]}}